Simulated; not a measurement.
{"material": "amorphous W₅₀Mo₃₁Si₁₉", "family": "amorphous metals", "design": {"base": "W", "second": "Mo", "second_percent": 31, "third": "Si", "third_percent": 19, "fourth": null, "fourth_percent": 0}, "nominal_atomic_percent": {"Mo": 31.0, "Si": 19.0, "W": 50.0}, "method": "The learned potential PET-MAD-S 1.6 cooled 6 melts of about 100 atoms (starting temperature 2900 to 3300 K) at 32 to 37 K/ps, with its pressure corrected to DFT's, to 45% of their starting temperature, and then to 300 K in a few ps. r²SCAN then relaxed each glass's atoms and volume at 0 K. So fast a quench leaves more disorder than a real glass has, and the composition may really crystallise or unmix. VASP then calculated the cells in r²SCAN at one k-point, without spin. A cell counts as relaxed if no force is over 0.15 eV/Å. A learned potential proposes how the ions follow a strain, and directions in which it slides are pinned. That can leave one cell's modulus a fifth too high. The moduli are Voigt's averages, an upper bound. Neighbours are counted within the mean of their solid-angle shells, and their means are over the atoms. The mean bond length is over all those pairs. The check against measurements used each kind of bond's median instead, and not this mean. The formation energy is from the elements' crystals and molecules, whose runs had their own cutoff and k-meshes, with no correction.", "check_against_measurements": {"summary": "Against measurements on amorphous metals, this method's mean error, and its root-mean-square error in a change, were: density 3% high and 9% (31 cases); Young's modulus 9% low and 17% (58 cases, and 2 with no value). Over amorphous materials of all sorts, they were 1% high and 2% for 50 bond lengths, and 1% high and 13% for 53 coordination numbers. No formation energy or thermal conductivity was compared. Magnetisations were compared almost only for alloys rich in Fe, Co and Ni. The spins start parallel, so a dilute alloy can keep a moment here and really be no ferromagnet, as Co₄₅Y₅₅ did, with 0.12 T.", "properties": {"density": {"bar": "missed, with an error in a change of 9%, against a bar of 5.5% and 80% for predicting no change", "least_change_taken_as_resolved": "10%"}, "Young's modulus": {"bar": "missed, with an error in a change of 17% (20% among films), against a bar of 11% and 81% for predicting no change", "least_change_taken_as_resolved": "22%"}}}, "caution": "Some of these results are doubtful; see the notes after them.", "density_g_per_cm3": {"mean": 13.575, "standard_error": 0.016, "cells": 4}, "youngs_modulus_gpa": null, "mean_coordination": {"mean": 12.645, "standard_error": 0.022, "cells": 4}, "mean_bond_length_angstrom": {"mean": 2.857, "standard_error": 0.002, "cells": 4}, "formation_energy_ev_per_atom": {"mean": 0.172, "standard_error": 0.007, "cells": 4}, "reuss_lower_bound_on_youngs_modulus_gpa": null, "neighbours": {"Mo": {"Mo": {"number": 4.032, "median_distance_angstrom": 2.929}, "Si": {"number": 2.452, "median_distance_angstrom": 2.625}, "W": {"number": 6.597, "median_distance_angstrom": 2.919}}, "Si": {"Mo": {"number": 4.0, "median_distance_angstrom": 2.625}, "Si": {"number": 0.868, "median_distance_angstrom": 2.766}, "W": {"number": 5.776, "median_distance_angstrom": 2.662}}, "W": {"Mo": {"number": 4.09, "median_distance_angstrom": 2.919}, "Si": {"number": 2.195, "median_distance_angstrom": 2.662}, "W": {"number": 6.85, "median_distance_angstrom": 2.906}}}, "notes_on_the_results": {"why_null": "Values of youngs_modulus_gpa and reuss_lower_bound_on_youngs_modulus_gpa that aren't known to be sound are left out.", "remarks": ["Cell 3 gave no relaxation. The relaxation stalled.", "Cell 6 gave no relaxation. The relaxation stalled.", "For Si–Si, over half of the pairs counted lie more than 0.4 Å beyond the sum of their covalent radii, so the figures may take in near contacts as well as bonds."]}, "run_times": ["melt and quench on the learned potential PET-MAD-S 1.6, 6 runs (100 atoms): 3,264 to 3,375 s each on 4 vCPUs (Intel Xeon).", "r²SCAN relaxation in VASP, 6 runs (100 atoms): 807 to 4,081 s each on 16 vCPUs (AMD EPYC, Intel Xeon).", "r²SCAN elastic constants in VASP, 4 runs (100 atoms): 1,009 to 1,953 s each on 16 vCPUs (AMD EPYC, Intel Xeon)."]}